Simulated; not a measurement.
{"formula": "Mg2Ga2SeS4", "space_group": "P-3m1", "property": "point defect", "of": {"defect": "Si on Ga's site"}, "method": {"name": "r²SCAN+rVV10 supercell at one k-point, searched from several starting structures in PBEsol, corrected for its size, and set against HSE06's band edges", "program": "VASP 6.6.1, with our DFT code for the band edges and the permittivity, and pydefect 0.10.1 for the correction", "known_error": "Twenty donors' levels were 0.15 eV from measured ones on average, but the seven deeper than 0.1 eV were 0.4 off and the worst 1.4; formation energies were 0.5 eV off for Schottky and Frenkel pairs, nearly all in halides, and a like calculation of neutral oxygen vacancies was 0.8 eV off."}, "notes": ["Charges from +1 to −1 were calculated, in a supercell of 63 atoms whose images lie 9.9 Å apart. There, at one mean-value k-point, away from Γ, VASP relaxed twelve defect structures with PBEsol, and then, with r²SCAN+rVV10, the best at each charge that the defect held. A relaxation stops, often at its first step in the second functional, once it is predicted to gain under 4 meV more in the first or 8 meV in the second, and that gain is counted. One that runs out of steps may have up to 50 meV left. The size correction (after Kumagai and Oba) uses a static permittivity of 7.3 to 10.8 by axis.", "Only the nearest neighbours are listed, so longer bonds may be left out."], "caution": "Some of these results are doubtful; see the notes after them.", "structure": {"cell": {"a": 3.734, "c": 15.343}, "sites": [["Mg", "2d", "1/3", "2/3", 0.1056], ["Ga", "2d", "1/3", "2/3", 0.6661], ["Se", "1a", 0, 0, 0], ["S", "2d", "1/3", "2/3", 0.3971], ["S", "2d", "1/3", "2/3", 0.8084]], "relaxed_in": "r²SCAN+rVV10", "starting_structure": "a calculated one, made by putting other elements into a structure from the Materials Project or the Crystallography Open Database and relaxing it with the learned potential PET-OMat"}, "values": {"host_band_gap_eV": 1.34, "stable_charges": [1, 0], "further_charges_may_be_stable": true, "transition_levels": [{"charges": "+1/0", "above_valence_band_eV": null, "below_conduction_band_eV": null}], "formation_energy_with_fermi_level_at_valence_band_top_eV": {"+1": 0.61, "0": null, "-1": 3.04}, "formation_energy_with_fermi_level_in_mid_gap_eV": 1.28, "growth_for_these_energies": {"favours_the_defect": "most", "chemical_potentials_from_elements_at_0_K_eV": {"Si": -0.33, "Ga": -0.42}, "in_equilibrium_with": ["the phases into which the crystal would decompose, in its place", "solid MgS from the Materials Project", "solid MgGa₂S₄ from the Materials Project", "solid GaS from the Materials Project", "solid Mg₂SiS₄ from the Materials Project"]}, "unpaired_electrons": {"+1": 0, "0": 1}}, "ground_state": {"method": "r²SCAN+rVV10", "program": "our DFT code", "energy_above_hull_meV_per_atom": 42, "magnetic_order": "none"}, "notes_on_the_results": {"notes": ["Aligned by the mean electrostatic potential, HSE06's valence-band top lies 0.27 eV below r²SCAN+rVV10's, and its conduction-band bottom 0.19 eV above r²SCAN+rVV10's, whose gap is 0.88 eV with the supercell's settings. Unless it is said below, a deep level stays put while those edges move, so its depth changes by that edge's shift.", "It isn't known whether the defect can turn negative.", "At a charge of +1, it has 4 S at 2.04 to 2.22 Å, where Ga had 4 S at 2.18 to 2.36 Å. At a charge of 0 the defect has the localised electron. 31% of its orbital is on one Si, with 36% in all on three S nearby. The Si's 4 bonds to S, of 2.04 to 2.22 Å, lengthen by between 0.07 and 0.18 Å.", "At a charge of −1 it or the atoms near it can rearrange, but the best such structure that was found misses being stable by 0.09 eV where it comes nearest: it has 3 S at 2.10 to 2.38 Å, where Ga had 4 S at 2.18 to 2.36 Å (of which 1 S is now 3.83 Å away), and lies 1.4 Å off the site.", "These energies put the crystal 42 meV per atom above its competing phases of other formulas, so it is taken as level with them, which narrows the chemical potentials' range or fixes them.", "The following capture's numbers are only for information, and aren't settled, since the energy of one of its two charges isn't. At a charge of 0 the defect can capture a hole from the valence-band top, which frees 1.00 eV. The atoms then move, by 2.8 amu^½ Å in mass-weighted distance, and give 0.83 eV to phonons, so the emission peaks at 0.18 eV. Of that relaxation, 0.16 eV is the correction for the cell's size, mostly for the ions' polarisation beyond it. The motion and its forces are only those within the cell. By the forces that set off that motion, the phonons' mean energy is 35 meV, and so the Huang–Rhys factor is 24. That makes the band 0.40 eV wide at half its height in the cold, and 0.52 eV at 300 K. The two states' parabolas cross 0.01 eV up, which is the classical barrier to capture without light. Any error in HSE06's gap passes into these energies.", "At a charge of 0 the electron is loosely trapped. In our tests such ones came out up to 1.1 eV deeper than in HSE06, so that charge's energy and levels aren't settled.", "These numbers aren't settled, and are only for information. With the Fermi level at the valence-band top, the formation energy came out at 1.61 eV at a charge of 0. A localised carrier's energy is from an orbital of the distorted cell without it, and moves with its band edge from r²SCAN to HSE06. Counted from the valence-band top, the runs put the level (+1/0) at 1.00 eV.", "The remaining notes are on the crystal's structure and ground state.", "At its size, the gap in r²SCAN+rVV10 is typically 20 to 40% too narrow, by our tests, and can be under half the real one."]}, "run_times": {"this_property": ["Our DFT code, r²SCAN single point (9 atoms, 72 k-points): 4 s on 4 vCPUs (Intel Xeon 6975P-C).", "Our DFT code, r²SCAN single point (9 atoms, 300 k-points): 3 s on 16 vCPUs (AMD EPYC).", "Our DFT code, r²SCAN single point with band energies, 3 runs (9 atoms, 144 k-points): from 10 s (bands at 4 k-points) to 38 s (bands at 95 k-points) on 4 vCPUs, summing to 61 s.", "Our DFT code, HSE06 single point (9 atoms, 98 k-points): 23 s on 16 vCPUs (Intel Xeon).", "Our DFT code, r²SCAN DFPT Γ-point phonons, permittivity and Born charges with their ground state (9 atoms, 144 k-points, 432-point k-mesh for the density and further k-points of its own for the field's response): 3.1 min on 4 vCPUs (Intel Xeon 6975P-C).", "pydefect, finite-size charge corrections, 21 runs: 2 to 3 s each on 4 vCPUs, summing to 47 s.", "Its runs, timed or not, include those on the perfect crystal, and any on an element, but not those behind its hull of competing phases."]}}